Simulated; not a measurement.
{"material": "amorphous SiO₂/largely crystalline HfO₂ with an oxide layer of 75% Gd and 25% Dy", "family": "dipole layers between amorphous silica and largely crystalline hafnia", "design": {"dopant": "Dy", "codopant": "Gd", "share": 75}, "added_cations_1e14_per_cm2": {"Dy": 1.81, "Gd": 5.44}, "method": "Learned potentials made this structure. NEP89 quenched the two films, and PET-MAD relaxed them, and then, with every mass set to 25 u, melted the middle of the stack at 5000 K, held it at 3200 K for 4.5 ps, cooled it to 1400 K in 9 ps and then to 100 K, and relaxed it. r²SCAN in VASP at 420 eV (PAW, Γ point, dipole correction) then relaxed it for up to 12 steps, towards 0.12 eV/Å. Atoms tagged 0 stayed where the potentials put them, and those tagged 2 moved as one body. A threshold shift is the vacuum step of a blank, which is the same stack with a layer of HfO₂, less this stack's. The learned potential is poor for open 4f shells, so it melted Y in place of Dy, and only the DFT relaxation tells the two apart. There Dy is trivalent, with its 4f electrons held in the core, so their levels are left out of the gap. The learned potential is poor for open 4f shells, so it melted Y in place of Gd, and only the DFT relaxation tells the two apart. There Gd is trivalent, with its 4f electrons held in the core, so their levels are left out of the gap. Our DFT code has no PAW file of Eu, Gd or Yb with 4f in the core, so VASP calculated these cells. The undoped ones are our DFT code's.", "check_against_measurements": "This method missed its check: for six elements, differences between mean shifts were 0.32 V off, where 0.25 was allowed and predicting no change gives 0.44. That supports a large change's direction, and not its size. The other quantities are unchecked. Measured with Dy alone, in other stacks: about −0.25 V from a 1 nm cap, of which an unknown share reached the interface (Van Elshocht et al., Journal of Vacuum Science and Technology B 27, 209, 2009). Measured with Gd alone, in other stacks: about −0.35 V from a cap of unknown dose, though +0.11 V without the gate's silicon overlayer (Caraveo-Frescas et al., Applied Physics Letters, 2012).", "limits": "There is no silicon channel, gate metal or fixed charge, and the layer was put at the interface by hand. The potentials have no explicit long-range electrostatics. PET-MAD's energies favour large dipoles more than r²SCAN's do, so it probably exaggerates differences between layers. The slab's free faces can set its gap. The melt's height is fixed by an assumed volume for each oxide, which the added thickness mostly repeats.", "note": "This is one small glass. Its step scatters from glass to glass by 0.6 to 1.2 V, depending on the layer, so only the mean of many is a prediction. A state's shares are of its weight inside VASP's PAW spheres, and another division would give other shares.", "caution": "Some of these results are doubtful; see the notes after them.", "zero_of_the_shifts": "The blank only adds HfO₂ to HfO₂, which should shift nothing, yet its vacuum step lies 0.26 ± 0.05 V from that of the stack with no layer, for an unknown cause. So the zero of these shifts is unsure by about that much, and those from the blank were mostly more negative than the measured ones.", "threshold_shift_of_all_cells_V": {"mean": -0.475, "standard_error": 0.069, "cells": 128, "mean_from_the_stack_with_no_layer": -0.21}, "r2SCAN": {"vacuum_step_hafnia_less_silica_eV": -1.033, "slab_gap_eV": 4.146, "highest_filled_state_shares": {"Si": 0.0, "O": 0.93, "Hf": 0.0, "Gd": 0.07, "Dy": 0.0}, "lowest_empty_state_shares": {"Si": 0.0, "O": 0.14, "Hf": 0.86, "Gd": 0.0, "Dy": 0.0}, "threshold_shift_V": -0.234, "largest_force_left_eV_per_angstrom": 0.221, "dopants": {"Dy": {"effective_coordination_number": 5.43, "oxygen_bond_angstrom": 2.252, "share_of_its_oxygens_on_Si": 0.5, "share_of_its_oxygens_on_Hf": 0.5}, "Gd": {"effective_coordination_number": 5.58, "oxygen_bond_angstrom": 2.315, "share_of_its_oxygens_on_Si": 0.47, "share_of_its_oxygens_on_Hf": 0.66}}, "Si_O_Si_bridges": 40, "oxygens_on_one_Si": 15, "O_O_bonds": 0}, "structure_from_the_learned_potentials": {"cell_angstrom": [10.5, 10.5, 29.0], "elements": "Si O Si O O O O O O Si O O Si O O O Si O O O Si O O O Si O O O O O Si O Si Si Si Si Si Si O O O O O Si Si O O O Si O O Si O Si Si O O Si O Si O O O O Si O O O O O Si O O O O Hf O O O O Hf O O Hf O Hf Hf O O O O O Hf O Hf O Hf O Hf Hf Hf O Hf O Hf O Hf O Hf O O Hf O O Hf O Hf O O O O O O Hf Hf Hf Hf O O O O Hf O O O O O O O O O Hf O O Gd Gd O Gd O Dy O O Dy Gd O O O O O Gd O Gd O O", "tags": "11010110011110111000000011111010111100011100100100101001100110111001000112222112122212121111211211121212221122211211221112111221122222221111221211111111111111111111", "positions_angstrom": [[8.771, 4.754, 14.734], [8.738, 9.904, 9.895], [9.562, 9.841, 6.358], [0.84, 5.711, 10.038], [8.583, 8.67, 5.75], [8.644, 5.608, 13.341], [2.094, 1.182, 12.145], [3.155, 3.699, 7.913], [9.185, 4.072, 5.653], [5.034, 2.686, 12.998], [3.214, 10.265, 10.114], [0.137, 7.453, 11.902], [8.152, 8.431, 9.412], [2.905, 9.26, 7.645], [4.278, 7.943, 9.665], [5.892, 3.492, 9.852], [2.974, 8.887, 9.266], [1.441, 1.63, 7.348], [7.373, 2.01, 5.832], [2.531, 6.176, 7.363], [7.741, 3.559, 6.284], [5.068, 5.57, 7.642], [2.299, 7.861, 5.422], [6.284, 1.317, 8.104], [3.215, 1.055, 11.063], [1.031, 3.136, 9.602], [9.463, 7.499, 9.527], [4.337, 3.767, 12.014], [6.063, 3.678, 17.44], [8.574, 0.166, 7.374], [5.671, 10.237, 12.484], [7.752, 3.458, 7.939], [5.448, 7.716, 10.835], [6.933, 2.54, 8.99], [4.327, 3.71, 10.394], [8.401, 0.604, 10.923], [7.122, 0.737, 6.847], [2.515, 6.272, 5.745], [0.587, 4.054, 7.368], [5.934, 10.433, 14.033], [3.566, 2.307, 10.086], [3.714, 5.094, 9.816], [2.121, 0.061, 5.444], [1.067, 1.28, 5.779], [6.167, 5.101, 16.608], [4.037, 5.784, 5.268], [10.129, 0.573, 5.445], [1.582, 8.203, 9.731], [3.575, 5.255, 8.197], [0.416, 9.106, 6.869], [6.629, 2.922, 12.821], [7.108, 8.424, 6.448], [4.523, 2.661, 14.471], [5.492, 5.781, 6.082], [1.964, 9.177, 6.319], [6.934, 8.235, 10.432], [5.753, 6.243, 11.357], [1.657, 3.068, 8.085], [7.347, 8.009, 8.008], [0.241, 4.267, 10.572], [10.141, 5.362, 15.377], [6.373, 9.893, 6.289], [5.029, 8.865, 11.984], [9.117, 4.385, 10.52], [0.39, 7.236, 10.324], [0.985, 2.749, 5.07], [1.237, 5.369, 5.197], [7.912, 1.89, 10.075], [6.233, 7.219, 5.816], [6.572, 4.59, 5.756], [0.334, 4.105, 5.767], [7.77, 0.637, 15.784], [2.274, 7.217, 18.27], [2.336, 8.141, 22.109], [0.573, 3.207, 23.924], [4.085, 7.027, 22.396], [5.83, 5.62, 21.91], [9.022, 9.103, 19.127], [4.127, 1.636, 20.303], [7.589, 0.4, 23.861], [5.626, 0.346, 19.764], [4.081, 3.211, 23.923], [0.579, 0.398, 23.867], [4.078, 1.776, 22.398], [8.913, 4.073, 17.848], [0.585, 7.024, 22.402], [9.224, 5.206, 19.633], [7.576, 3.21, 23.92], [7.558, 1.231, 20.138], [0.91, 9.836, 19.692], [1.703, 7.137, 14.524], [9.42, 6.734, 18.2], [9.327, 4.36, 23.497], [3.595, 0.54, 16.094], [4.16, 8.152, 18.699], [2.323, 0.364, 21.912], [9.554, 0.425, 19.784], [6.034, 8.905, 19.199], [7.646, 2.556, 18.336], [2.326, 4.359, 23.498], [2.27, 0.905, 19.75], [5.828, 2.892, 22.102], [10.417, 6.955, 13.814], [4.077, 5.651, 23.864], [0.574, 1.774, 22.395], [4.091, 8.459, 23.924], [7.619, 7.761, 18.442], [7.625, 6.612, 20.202], [5.83, 4.361, 23.492], [7.584, 8.46, 23.922], [5.835, 8.144, 22.101], [0.389, 8.144, 18.725], [0.603, 4.451, 19.28], [9.328, 5.62, 21.917], [2.291, 5.478, 19.626], [0.577, 6.877, 20.295], [9.338, 9.612, 23.493], [9.338, 8.142, 22.109], [2.311, 4.763, 17.052], [0.526, 1.754, 20.342], [6.273, 6.217, 17.838], [0.589, 8.456, 23.93], [6.02, 1.108, 17.996], [1.668, 0.629, 16.242], [9.24, 9.75, 15.989], [7.58, 1.776, 22.391], [5.837, 9.609, 23.493], [7.608, 3.865, 19.916], [4.419, 8.235, 16.764], [5.832, 0.367, 21.91], [7.576, 5.652, 23.869], [7.584, 7.027, 22.397], [4.081, 0.4, 23.866], [2.326, 2.888, 22.112], [9.333, 0.366, 21.906], [2.321, 5.616, 21.914], [7.105, 0.138, 11.842], [7.539, 8.742, 16.727], [4.103, 6.783, 20.198], [1.646, 2.529, 15.449], [0.579, 5.649, 23.874], [2.336, 9.609, 23.498], [3.667, 9.949, 19.21], [9.327, 2.894, 22.104], [3.756, 3.102, 16.454], [5.717, 5.018, 19.799], [0.676, 3.952, 12.099], [0.636, 2.217, 13.307], [10.465, 0.563, 14.955], [7.931, 1.399, 13.834], [1.882, 1.709, 17.936], [4.738, 5.214, 15.871], [2.992, 6.596, 16.058], [0.418, 3.762, 17.004], [3.751, 4.249, 19.378], [7.412, 5.072, 15.587], [9.398, 8.427, 14.573], [9.062, 3.176, 14.476], [4.682, 1.094, 12.09], [5.714, 10.154, 16.195], [9.28, 1.372, 18.068], [7.407, 4.818, 11.655], [9.398, 1.106, 12.095], [0.542, 9.421, 17.013]]}, "structure_after_r2SCAN": {"cell_angstrom": [10.5, 10.5, 29.0], "elements": "Si O Si O O O O O O Si O O Si O O O Si O O O Si O O O Si O O O O O Si O Si Si Si Si Si Si O O O O O Si Si O O O Si O O Si O Si Si O O Si O Si O O O O Si O O O O O Si O O O O Hf O O O O Hf O O Hf O Hf Hf O O O O O Hf O Hf O Hf O Hf Hf Hf O Hf O Hf O Hf O Hf O O Hf O O Hf O Hf O O O O O O Hf Hf Hf Hf O O O O Hf O O O O O O O O O Hf O O Gd Gd O Gd O Dy O O Dy Gd O O O O O Gd O Gd O O", "tags": "11010110011110111000000011111010111100011100100100101001100110111001000112222112122212121111211211121212221122211211221112111221122222221111221211111111111111111111", "positions_angstrom": [[8.74, 4.536, 14.661], [8.761, 9.813, 9.824], [9.562, 9.841, 6.358], [0.9, 5.65, 9.945], [8.583, 8.67, 5.75], [8.648, 5.344, 13.236], [2.115, 1.027, 12.036], [3.155, 3.699, 7.913], [9.185, 4.072, 5.653], [5.126, 2.46, 13.004], [3.35, 10.176, 10.056], [0.015, 7.354, 11.756], [8.212, 8.326, 9.378], [2.905, 9.26, 7.645], [4.364, 7.844, 9.557], [5.913, 3.44, 9.853], [3.051, 8.81, 9.229], [1.441, 1.63, 7.348], [7.373, 2.01, 5.832], [2.531, 6.176, 7.363], [7.741, 3.559, 6.284], [5.068, 5.57, 7.642], [2.299, 7.861, 5.422], [6.284, 1.317, 8.104], [3.285, 0.953, 11.005], [1.044, 3.083, 9.6], [9.565, 7.453, 9.323], [4.459, 3.618, 12.056], [6.024, 3.241, 17.094], [8.574, 0.166, 7.374], [5.725, 10.077, 12.352], [7.752, 3.458, 7.939], [5.506, 7.552, 10.75], [6.957, 2.518, 8.98], [4.353, 3.662, 10.425], [8.412, 0.521, 10.833], [7.122, 0.737, 6.847], [2.515, 6.272, 5.745], [0.587, 4.054, 7.368], [6.116, 10.194, 13.884], [3.604, 2.257, 10.09], [3.72, 5.029, 9.825], [2.121, 0.061, 5.444], [1.067, 1.28, 5.779], [6.008, 4.684, 16.299], [4.037, 5.784, 5.268], [10.129, 0.573, 5.445], [1.667, 8.135, 9.726], [3.575, 5.255, 8.197], [0.416, 9.106, 6.869], [6.724, 2.662, 12.836], [7.108, 8.424, 6.448], [4.604, 2.261, 14.456], [5.492, 5.781, 6.082], [1.964, 9.177, 6.319], [7.059, 7.974, 10.44], [5.701, 6.07, 11.302], [1.657, 3.068, 8.085], [7.347, 8.009, 8.008], [0.266, 4.245, 10.524], [10.12, 5.146, 15.263], [6.373, 9.893, 6.289], [5.076, 8.703, 11.88], [9.151, 4.345, 10.441], [0.427, 7.174, 10.212], [0.985, 2.749, 5.07], [1.237, 5.369, 5.197], [7.968, 1.853, 10.027], [6.233, 7.219, 5.816], [6.572, 4.59, 5.756], [0.334, 4.105, 5.767], [7.646, 0.413, 15.949], [2.209, 6.717, 17.866], [2.247, 7.494, 21.688], [0.484, 2.56, 23.503], [3.996, 6.38, 21.975], [5.742, 4.973, 21.489], [8.978, 8.712, 18.311], [3.999, 0.999, 19.927], [7.5, -0.247, 23.44], [5.516, -0.237, 19.378], [3.992, 2.564, 23.502], [0.491, -0.249, 23.446], [3.99, 1.129, 21.977], [8.694, 3.598, 17.42], [0.496, 6.377, 21.982], [9.086, 4.613, 19.25], [7.488, 2.563, 23.499], [7.48, 0.562, 19.641], [0.754, 9.179, 19.38], [1.67, 6.844, 14.156], [9.328, 6.209, 17.852], [9.239, 3.713, 23.076], [3.443, -0.129, 15.592], [4.176, 7.486, 18.31], [2.235, -0.283, 21.492], [9.492, -0.131, 19.388], [6.006, 8.383, 18.754], [7.567, 1.926, 17.825], [2.238, 3.712, 23.077], [2.204, 0.181, 19.378], [5.74, 2.244, 21.682], [10.341, 6.711, 13.62], [3.989, 5.004, 23.443], [0.486, 1.126, 21.974], [4.003, 7.812, 23.503], [7.552, 7.216, 17.988], [7.55, 6.053, 19.788], [5.741, 3.714, 23.071], [7.496, 7.813, 23.501], [5.747, 7.497, 21.68], [0.355, 7.553, 18.303], [0.427, 3.824, 18.939], [9.239, 4.973, 21.496], [2.174, 4.83, 19.019], [0.531, 6.267, 19.855], [9.249, 8.965, 23.072], [9.25, 7.494, 21.688], [2.109, 4.312, 16.915], [0.489, 1.105, 19.943], [6.038, 5.795, 17.552], [0.501, 7.81, 23.509], [5.674, 0.724, 17.68], [1.577, 0.12, 15.844], [9.124, 9.37, 15.983], [7.492, 1.129, 21.97], [5.749, 8.962, 23.072], [7.56, 3.195, 19.515], [4.297, 7.669, 16.383], [5.744, -0.28, 21.489], [7.487, 5.005, 23.448], [7.496, 6.38, 21.976], [3.993, -0.247, 23.445], [2.237, 2.241, 21.691], [9.245, -0.28, 21.485], [2.233, 4.968, 21.493], [7.092, 0.011, 11.641], [7.378, 8.226, 16.306], [3.979, 6.089, 19.76], [1.619, 2.071, 15.174], [0.49, 5.002, 23.453], [2.248, 8.962, 23.077], [3.619, 9.26, 18.876], [9.238, 2.247, 21.683], [3.685, 2.583, 16.485], [5.626, 4.329, 19.394], [0.693, 3.96, 12.066], [0.613, 2.084, 13.113], [10.144, 0.276, 14.832], [8.034, 1.087, 13.905], [1.953, 1.07, 17.586], [4.556, 4.735, 15.624], [2.834, 6.113, 15.697], [0.218, 3.151, 16.687], [3.659, 3.552, 18.834], [7.291, 4.866, 15.344], [9.381, 8.142, 14.488], [9.062, 2.94, 14.519], [4.721, 0.936, 12.039], [5.54, 9.653, 15.929], [9.403, 1.002, 17.77], [7.379, 4.626, 11.578], [9.398, 0.966, 12.028], [0.571, 8.949, 16.663]]}, "notes_on_the_results": {"known_limit": "Where our DFT code holds a lanthanide's 4f shell in the core, it uses pslibrary's PAW files with an added f projector. That projector was set by agreement with VASP, so a repeat in VASP isn't wholly independent. "}, "run_times": ["melt and quench of 2 cells with the learned potential PET-MAD, 64 runs (164 atoms): 1,963 to 4,196 s each on 4 vCPUs (AMD EPYC, Intel Xeon).", "r²SCAN relaxation in VASP, 128 runs (164 atoms): 984 to 3,728 s each on 16 vCPUs (AMD EPYC, Intel Xeon).", "HSE06 single point in VASP, 4 runs (164 atoms): 1,331 to 1,927 s each on 16 vCPUs (AMD EPYC, Intel Xeon)."]}